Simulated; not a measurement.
{"formula": "Sb2S3", "space_group": "Pnma", "property": "a U for most anions' p and metals' d shells, and the gap", "method": {"name": "ACBN0, starting from the crystal as relaxed in r²SCAN+rVV10", "program": "Octopus 16.4; Quantum ESPRESSO 7.5", "run_in": "PBEsol+U by ACBN0", "as_run": ["Octopus calculated a U, less its J, for each shell below, from its own orbitals and occupations by ACBN0, self-consistently in PBEsol, without spin or spin–orbit coupling and with no atom moved."], "by_quantity": ["band gap: PBEsol with ACBN0's U's"], "in_general": "ACBN0 gives most anions' p shells and most metals' filled or filling d shells a U, from their Hartree–Fock energy, self-consistently in PBEsol without spin–orbit coupling. Its orbitals aren't orthogonalised, which can change gaps by 1 eV. A magnet starts from its ground state's order, and its orbitals' states aren't searched. On 67 crystals, four magnetic, our tests missed measured gaps by 0.5 eV on average, and by up to 2.4. Octopus calculates the U's and the bands, and Quantum ESPRESSO checks the gap with the same U's. Our own scripts read the gaps from them."}, "notes": ["Octopus calculated a U, less its J, for each shell below, from its own orbitals and occupations by ACBN0, self-consistently in PBEsol, without spin or spin–orbit coupling and with no atom moved.", "The band edges were sought on the k-mesh, and at the ground state's own edges and nearest valleys."], "values": {"band_gap_by_ACBN0_in_eV": 1.71, "mean_U_of_the_most_electronegative_anion's_p_shell_by_ACBN0_in_eV": 3.5}, "structure": {"cell": {"a": 11.479, "b": 3.842, "c": 11.214}, "sites": [["Sb", "4c", 0.0289, 0.25, 0.1732], ["Sb", "4c", 0.3526, 0.25, 0.965], ["S", "4c", 0.0496, 0.25, 0.6223], ["S", "4c", 0.2046, 0.25, 0.3091], ["S", "4c", 0.376, 0.25, 0.5608]], "relaxed_in": "r²SCAN+rVV10", "starting_structure": "a measured one from the Crystallography Open Database"}, "notes_on_the_results": {"notes": ["Hubbard U: Sb1 4d 18.27, Sb2 4d 18.27, S1 3p 3.62, S2 3p 3.48 and S3 3p 3.47 eV. No other shell gets one. A state counts towards a U by its share on that shell, so the U is smaller, often by half, where the shell's band mixes with another.", "Band gap: those U's give 1.71 eV (Quantum ESPRESSO, which checks it, gives 1.72 eV). It is indirect, and the least direct one is 1.79 eV. In plain PBEsol, on the same structure, the gap is 1.22 eV."]}, "run_times": {"this_calculation": ["Octopus, PBEsol ACBN0 self-consistent DFT+U ground state with a second run without U (20 atoms, 16 k-points, 24×66×68 real-space grid): 53 min on 16 vCPUs (AMD EPYC)."]}}